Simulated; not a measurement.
{"formula": "P", "space_group": "P-1", "property": "point defect", "of": {"defect": "P vacancy", "site": ["P", "2i", 0.0379, 0.1029, 0.3457]}, "method": {"name": "r²SCAN+rVV10 supercell at one k-point, searched from several starting structures in PBEsol, corrected for its size, and set against HSE06's band edges", "program": "VASP 6.6.1, with our DFT code for the band edges and the permittivity, and pydefect 0.10.1 for the correction"}, "notes": ["Only the nearest neighbours are listed, so longer bonds may be left out.", "The remaining notes are on the crystal's structure and ground state.", "The gap in r²SCAN+rVV10 is typically 20 to 30% too narrow, by our tests."], "caution": "Some of these results are doubtful; see the notes after them.", "structure": {"cell": {"a": 7.134, "b": 11.684, "c": 12.376, "alpha": 105.01, "beta": 107.13, "gamma": 96.34}, "sites": [["P", "2i", 0.0042, 0.4296, 0.3366], ["P", "2i", 0.0362, 0.9495, 0.4209], ["P", "2i", 0.0379, 0.1029, 0.3457], ["P", "2i", 0.0369, 0.4732, 0.7955], ["P", "2i", 0.0467, 0.9887, 0.8463], ["P", "2i", 0.0822, 0.4172, 0.0656], ["P", "2i", 0.1193, 0.8342, 0.9082], ["P", "2i", 0.181, 0.2699, 0.1344], ["P", "2i", 0.2305, 0.6585, 0.3328], ["P", "2i", 0.2344, 0.8273, 0.6478], ["P", "2i", 0.2422, 0.7243, 0.7733], ["P", "2i", 0.2506, 0.1858, 0.6565], ["P", "2i", 0.2574, 0.7756, 0.2233], ["P", "2i", 0.2898, 0.3689, 0.3291], ["P", "2i", 0.2981, 0.2406, 0.8481], ["P", "2i", 0.3635, 0.0808, 0.9054], ["P", "2i", 0.3842, 0.6705, 0.089], ["P", "2i", 0.4038, 0.499, 0.129], ["P", "2i", 0.4627, 0.5449, 0.3249], ["P", "2i", 0.4889, 0.9737, 0.7723], ["P", "2i", 0.489, 0.0825, 0.65]], "relaxed_in": "r²SCAN+rVV10", "starting_structure": "a calculated one from the Materials Project"}, "values": {"stable_charges": null, "transition_levels": null, "formation_energy_with_fermi_level_at_valence_band_top_eV": null, "formation_energy_with_fermi_level_in_mid_gap_eV": null}, "ground_state": {"method": "r²SCAN+rVV10", "program": "our DFT code", "energy_above_hull_meV_per_atom": 0, "magnetic_order": "none"}, "notes_on_the_results": {"notes": ["Charges from +3 to −1 were calculated, in a supercell of 84 atoms whose images lie 12.4 Å apart. There, at one mean-value k-point, away from Γ, VASP relaxed 16 defect structures with PBEsol, and then, with r²SCAN+rVV10, the best at each charge that the defect held. A relaxation stops, often at its first step in the second functional, once it is predicted to gain under 4 meV more in the first or 8 meV in the second, and that gain is counted. One that runs out of steps may have up to 50 meV left. The size correction (after Kumagai and Oba) uses a static permittivity of 6.2 to 10.4 by axis. Of three sites it is on the one that is lowest at a charge of +1, by 1.10 and 1.54 eV in PBEsol. Its other charges were started only there, and on another site its levels may differ. Of the 21 sites that P has, only three were calculated.", "The band edges are HSE06's, by our DFT code, 2.3 eV apart. Aligned by the mean electrostatic potential, HSE06's valence-band top lies 0.29 eV below r²SCAN+rVV10's, and its conduction-band bottom 0.22 eV above r²SCAN+rVV10's, whose gap is 1.84 eV with the supercell's settings. Unless it is said below, a deep level stays put while those edges move, so its depth changes by that edge's shift.", "The defect's levels aren't settled, since at a charge of +3 and +2 the whole cell rearranged. Started from the same rearrangement, the perfect supercell gains nothing that matters in PBEsol, so the rearrangement is the defect's own, and reaches too far for this cell.", "The study goes on without counting those runs of the defect, so none of the numbers below is settled. That leaves no calculated state at a charge of +3 and +2, though one there may be stable. It may lie far lower, so any formation energy below may be far too high, and any charge beyond those that were calculated is a guess. As the Fermi level rises through the gap, the defect's charge goes from +1 to 0, then −1. (+1/0) lies 0.49 eV above the valence-band top and 1.86 eV below the conduction-band bottom. (0/−1) lies 0.98 eV above the valence-band top and 1.37 eV below the conduction-band bottom.", "At a charge of +1, one P atom nearby moves 1.5 Å, to lie between two empty sites, and then has 4 P at 2.24 to 2.47 Å. At a charge of 0, with one unpaired electron and 48% of the atoms' spin on one P, one P atom nearby moves 1.6 Å, to lie between two empty sites, and then has 3 P at 2.28 Å. At a charge of −1, one P atom nearby moves 1.7 Å, to lie between two empty sites, and then has 3 P at 2.25 Å.", "Formation energy, not settled: 1.18 eV with the Fermi level in mid-gap (0.88 eV at the valence-band top and 0.01 eV at the conduction-band bottom), under the conditions of growth that favour the defect most, with a chemical potential, counted from the element at 0 K, of 0.00 eV for P.", "At a charge of 0 the defect can capture an electron from the conduction-band bottom, which frees 1.37 eV. Its luminescence isn't settled, since its levels aren't, so these numbers are only for information. The atoms then move, by 4.0 amu^½ Å in mass-weighted distance, and give 0.16 eV to phonons, so the emission peaks at 1.21 eV. By the forces that set off that motion, the phonons' mean energy is 27 meV, and so the Huang–Rhys factor is 5.9. That makes the band 0.15 eV wide at half its height in the cold, and 0.22 eV at 300 K. The two states' parabolas cross 2.3 eV up, which is the classical barrier to capture without light. Any error in HSE06's gap passes into these energies.", "At a charge of +3 and +2 at least one starting structure didn't settle, or rearranged the whole cell, and is left out.", "These further numbers aren't settled. A state at a charge of +3 isn't counted, since the whole cell rearranged. If it is counted, then by r²SCAN+rVV10's own states, at +3, +1, 0 and −1, the uncounted state at a charge of +3 misses being stable by 0.71 eV. A carrier in a wide orbital is counted from its band edge there, and moves with it from r²SCAN to HSE06. The energy of so spread a hole depends on the cell. At its one k-point, the perfect crystal's highest filled level lies 0.09 eV below the valence-band top."], "on_the_method": {"known_error": "This sort of defect wasn't checked systematically, but donors' levels deeper than 0.1 eV were 0.4 eV from measured ones on average, and anion vacancies' 0.6 eV; formation energies were 0.5 eV off for Schottky and Frenkel pairs, nearly all in halides, and a like calculation of neutral oxygen vacancies was 0.8 eV off."}}, "run_times": {"this_property": ["Our DFT code, r²SCAN single point, 2 runs (42 atoms): 10 s (12 k-points) and 19 s (48 k-points) on 16 vCPUs (AMD EPYC).", "Our DFT code, r²SCAN single point with band energies, 4 runs (42 atoms, 12 k-points): from 16 s (bands at 15 k-points) to 51 s (bands at 74 k-points) on 16 vCPUs (AMD EPYC), summing to 2.4 min.", "Our DFT code, HSE06 single point with band energies (42 atoms, 6 k-points, bands at 8 k-points): 7.3 min on 32 vCPUs (AMD EPYC).", "Our DFT code, r²SCAN single point with band energies (42 atoms, 24 k-points, bands at 4 k-points): 14 s on 16 vCPUs (AMD EPYC).", "Our DFT code, r²SCAN DFPT Γ-point phonons, permittivity and Born charges with their ground state (42 atoms, 24 k-points, further k-points of its own for the field's response): 6.0 min on 16 vCPUs (AMD EPYC).", "pydefect, finite-size charge corrections, 18 runs: 2 to 4 s each on 4 vCPUs (AMD EPYC), summing to 49 s.", "Its runs, timed or not, include those on the perfect crystal, and any on an element, but not those behind its hull of competing phases."]}}